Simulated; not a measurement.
{"formula": "Cs4MoF7", "space_group": "C2/m", "property": "Bader charges", "method": {"name": "r²SCAN+U (U = 2.7 eV on Mo), with Bader's analysis of the density", "program": "our DFT code", "known_error": "In our tests on over 100 crystals, our DFT code's and VASP's mean charges of an element differed by 0.01 e in the median, and by about 0.3 e at most, in perchlorates, where our DFT code's match a calculation with all the electrons."}, "notes": ["Sites are numbered by element in the order of the structure's list, and are given only where an element's atoms differ by 0.05 e or more.", "A Bader charge is not an oxidation state: in a salt it's usually smaller, and in an alloy it also counts how the atoms share the space.", "Our own script averages the atoms' charges, and gives any maximum of the density on a bond between two like atoms of a non-metal or metalloid to those atoms.", "The remaining notes are on the crystal's structure and ground state.", "The gap in r²SCAN+U may be too narrow, but a U on Mo or W can also open a gap in a crystal that is really a metal.", "r²SCAN+U can choose the wrong magnetic order, or give one to a crystal that really has none."], "values": {"mean_charges_e": {"Cs": 0.91, "Mo": 2.15, "F": -0.83}, "charges_of_unlike_sites_e": {"F1": -0.79, "F2": -0.81, "F3": -0.8, "F4": -0.88}, "mean_basin_volumes_Å3": {"Cs": 36.5, "Mo": 12.5, "F": 17.1}}, "structure": {"cell": {"a": 15.963, "b": 4.234, "c": 10.618, "beta": 121.39}, "sites": [["Cs", "4i", 0.2523, 0, 0.8193], ["Cs", "4i", 0.4638, 0, 0.6652], ["Mo", "2a", 0, 0, 0], ["F", "2b", 0, 0.5, 0], ["F", "4i", 0.0968, 0, 0.9268], ["F", "4i", 0.1143, 0, 0.2148], ["F", "4i", 0.3695, 0, 0.3563]], "relaxed_in": "r²SCAN+U (U = 2.7 eV on Mo)", "starting_structure": "a calculated one from the Alexandria database"}, "ground_state": {"method": "r²SCAN+U", "program": "our DFT code", "energy_above_hull_meV_per_atom": 41, "magnetic_order": "antiferromagnetic"}, "notes_on_the_results": {"notes": ["The basins leave out 9% of the cell, where the density is under 0.001 electrons per bohr³."]}, "run_times": {"this_property": ["Our DFT code, r²SCAN+U single point with Bader charges (24 atoms, 72 k-points, spin-polarised): 47 s on 16 vCPUs (Intel Xeon)."]}}